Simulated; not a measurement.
{"formula": "Ti4ON3", "space_group": "Pm-3m", "property": "surface energy and work function", "of": {"face": "(1 0 0)", "terminations": ["Ti2ON, with Ti2N2 at 2.12 Å beneath it as cut", "Ti2N2, with Ti2ON at 2.12 Å beneath it as cut"]}, "method": {"name": "r²SCAN on a slab", "program": "dft", "known_error": "In our r²SCAN tests, work functions were 0.2 eV too low on average and up to 0.7 (37 faces of 16 crystals), and five elements' mean surface energies within 21% of measurement; compounds' are untested."}, "notes": ["The surface stress is rough: in our test on one face of a metal, it went from 0.8 to 1.9 N/m with the mesh and the thickness.", "The cut breaks 16.7 Ti–N (2.12 Å) and 5.6 Ti–O (2.12 Å) bonds per nm², for the two new faces together.", "The slab's two sides differ, so its energy and stress are their means, and any pair of numbers is in the order of the terminations.", "The slab is bare and stoichiometric. A learned potential (PET-OMat) chose its cut and starting positions, from which r²SCAN relaxed it, with its middle held. A reconstruction may have been missed, and no other thickness was tried."], "structure": {"cell": {"a": 4.238}, "sites": [["Ti", "1a", 0, 0, 0], ["Ti", "3c", 0, 0.5, 0.5], ["O", "1b", 0.5, 0.5, 0.5], ["N", "3d", 0.5, 0, 0]], "relaxed_in": "r²SCAN", "starting_structure": "an ordered model of a disordered alloy, made by putting other elements into a structure from the Materials Project or the Crystallography Open Database and relaxing it with the learned potential PET-OMat", "slab": {"atoms": 24, "thickness_A": 12.7, "surface_cell": {"a": 4.24, "b": 4.24, "gamma": 90.0}}}, "values": {"mean_surface_energy_J_per_m2": 1.4, "work_function_eV": [2.46, 2.69], "mean_tensile_surface_stress_averaged_over_directions_N_per_m": 4.9, "outer_atoms_move_out_from_slab_middle_A": [{"Ti": -0.14, "O": 0.1, "N": 0.1}, {"Ti": -0.1, "N": 0.07}]}, "ground_state": {"method": "r²SCAN", "program": "dft", "energy_above_hull_meV_per_atom": 59, "magnetic_order": "none"}, "run_times": {"this_property": ["The learned potential PET-OMat, first guess at the structure, which DFT may not use (8 atoms): 8 s on 4 vCPUs (Intel Xeon).", "The learned potential PET-OMat, screening and relaxations of candidate slabs, 3 runs (at most 112 atoms): from 31 s (1 face) to 43 s (7 faces) on 16 vCPUs, summing to 1.9 min.", "r²SCAN relaxation in a fixed cell, 4 runs (cell with vacuum): from 14 s (24 atoms, 81 k-points, 5 steps) to 93 s (48 atoms, 36 k-points, 7 steps) on 16 vCPUs (AMD EPYC), summing to 3.8 min.", "r²SCAN single point, 4 runs (cell with vacuum): from 16 s (24 atoms, 169 k-points) to 83 s (48 atoms, 78 k-points) on 16 vCPUs (AMD EPYC), summing to 3.7 min.", "r²SCAN single point, 3 runs (8 atoms): from 17 s (2,704 k-points) to 40 s (2,730 k-points) on 4 vCPUs (AMD EPYC), summing to 97 s.", "Together these used 2.6 vCPU-hours.", "These runs were for 4 cuts of its faces together."]}}